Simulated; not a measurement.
{"formula": "In2Se3", "space_group": "Cc", "property": "point defect", "of": {"defect": "Br on Se's site", "site": ["Se", "4a", 0.1249, 0.4243, 0.3517]}, "method": {"name": "HSE06 supercell at one k-point, with the atoms held where r²SCAN+rVV10 left them after a search in PBEsol, and corrected for its size", "program": "VASP 6.6.1, with our DFT code for the band gap and the permittivities, and pydefect 0.10.1 for the correction"}, "notes": ["Only the nearest neighbours are listed, so longer bonds may be left out.", "A shallow level's depth isn't the hybrid's own, since the model takes its mass and permittivity from the study in r²SCAN."], "caution": "The crystal's structure or ground state is in some doubt; see the notes after the results.", "values": {"host_band_gap_eV": 1.48, "stable_charges": [1, 0], "transition_levels": [{"charges": "+1/0", "above_valence_band_eV": 1.46, "below_conduction_band_eV": 0.02, "kind": "shallow donor"}]}, "structure": {"cell": {"a": 7.093, "b": 12.275, "c": 7.077, "beta": 109.23}, "sites": [["In", "4a", 0, 0.0847, 0], ["In", "4a", 0.0281, 0.2558, 0.5036], ["Se", "4a", 0.1249, 0.4243, 0.3517], ["Se", "4a", 0.138, 0.2669, 0.8956], ["Se", "4a", 0.1781, 0.0801, 0.3912]], "relaxed_in": "r²SCAN+rVV10", "starting_structure": "a calculated one from the Alexandria database"}, "ground_state": {"method": "r²SCAN+rVV10", "program": "our DFT code", "energy_above_hull_meV_per_atom": 9, "magnetic_order": "none"}, "repeats": [{"of": "the study of a defect in HSE06", "report": ["Our DFT code repeated one HSE06 run for each charge that counts, on the structure that was picked from VASP's runs, with its own PAW files. Counting from the valence-band top, it has (+1/0) shallow, about 0.017 eV from the conduction-band bottom by a hydrogen-like model (shallow, about 0.017 eV from the conduction-band bottom by a hydrogen-like model). VASP's values are in brackets. Any hydrogen-like estimate comes from our DFT code's own mass. The gap, the step from the supercell's k-point to the true valence-band top and the permittivity weren't repeated. Our DFT code's orbitals weren't examined, so VASP's runs decide which states count. A shallow level is a hydrogen-like estimate, and the search for a deeper state wasn't repeated.", "VASP finds no acceptor level, and the states that our DFT code repeated give none."], "run_times": {"this_calculation": ["Our DFT code, HSE06 single point, 4 runs (50 atoms, 1 k-point): from 83 s to 5.7 min (spin-polarised) on 16 vCPUs (Intel Xeon), summing to 11 min.", "pydefect, finite-size charge corrections, 2 runs: 2 s each on 4 vCPUs (Intel Xeon).", "Our DFT code, r²SCAN+rVV10 single point with band energies (10 atoms, 4×4×4 k-mesh, bands at 26 k-points): 40 s on 4 vCPUs (Intel Xeon).", "Together these used 3.0 vCPU-hours."]}}], "notes_on_the_results": {"notes": ["Charges from +1 to −1 were calculated, in a supercell of 50 atoms whose images lie 11.6 Å apart. There, at one mean-value k-point, away from Γ, VASP relaxed twelve defect structures with PBEsol, and then, with r²SCAN+rVV10, the best at each charge that the defect held. A relaxation stops, often at its first step in the second functional, once it is predicted to gain under 4 meV more in the first or 8 meV in the second, and that gain is counted. One that runs out of steps may have up to 50 meV left. The size correction (after Kumagai and Oba) uses a static permittivity of 9.7 to 13.5 by axis. Of three sites it is on the one that is lowest at a charge of +1, by 0.49 and 0.51 eV in PBEsol. Its other charges were started only there, and on another site its levels may differ.", "VASP then ran HSE06 on three of the defect's structures and on the perfect cell, with the atoms held. Those are the states that were stable in r²SCAN or might become so, and the hybrid hasn't tested any other charge. The valence-band top is the perfect cell's highest level, moved by r²SCAN's step from its k-point to the true top, and the gap of 1.5 eV is HSE06's by our DFT code.", "As the Fermi level rises through the gap, the defect's charge goes from +1 to 0. (+1/0) is shallow: no deeper state of its electron was found, and a hydrogen-like model with a calculated band mass of 0.16 free-electron masses binds it by roughly 0.017 eV. No negative state was found to be stable in the gap (though the crossing (+1/−1) lies only 0.14 eV inside the conduction band).", "Counting from the valence-band top, the study from r²SCAN+rVV10's energies, in the same gap, has (+1/0) shallow, about 0.017 eV from the conduction-band bottom by a hydrogen-like model.", "At a charge of +1, it has 2 In at 2.67 Å, where Se had 2 In at 2.52 Å, and lies 0.3 Å off the site.", "The remaining notes are on the crystal's structure and ground state.", "The crystal lies 9 meV per atom above another structure of this formula, one built by analogy with a form of In₂S₃, in space group I4_1/amd.", "At its size, the gap in r²SCAN+rVV10 is typically 20 to 40% too narrow, by our tests, and can be under half the real one."], "on_the_method": {"known_error": "Twenty donors' levels were 0.13 eV from measured ones on average, but the eight deeper than 0.1 eV were 0.3 off and the worst 1.2."}}, "run_times": {"this_property": ["Our DFT code, r²SCAN single point, 2 runs (10 atoms): 14 s (36 k-points) and 36 s (135 k-points) on 4 vCPUs (AMD EPYC).", "Our DFT code, r²SCAN single point with band energies, 2 runs (10 atoms, 36 k-points): 15 s (bands at 5 k-points) and 38 s (bands at 64 k-points) on 4 vCPUs (AMD EPYC).", "Our DFT code, HSE06 single point (10 atoms, 4×4×4 k-mesh): 2.8 min on 16 vCPUs (AMD EPYC).", "Our DFT code, r²SCAN single point with band energies (10 atoms, 4×4×4 k-mesh, bands at 4 k-points): 24 s on 4 vCPUs (AMD EPYC).", "Our DFT code, r²SCAN DFPT Γ-point phonons, permittivity and Born charges with their ground state (10 atoms, 100 k-points, further k-points of its own for the field's response): 2.2 min on 16 vCPUs (AMD EPYC).", "pydefect, finite-size charge corrections, 16 runs: 1 to 3 s each on 4 vCPUs, summing to 32 s.", "Its runs, timed or not, include those on the perfect crystal, and the semilocal search for the defect's structures."]}}